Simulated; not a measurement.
{"material": "amorphous SiO₂/largely crystalline HfO₂ with an oxide layer of Ag, at 10.9×10¹⁴ cations/cm²", "family": "thinner and thicker dipole layers between amorphous silica and largely crystalline hafnia", "design": {"dopant": "Ag", "codopant": null, "share": 50, "cations": 12}, "added_cations_1e14_per_cm2": {"Ag": 10.88}, "method": "Learned potentials made this structure. NEP89 quenched the two films, and PET-MAD relaxed them, and then, with every mass set to 25 u, melted the middle of the stack at 5000 K, held it at 3200 K for 4.5 ps, cooled it to 1400 K in 9 ps and then to 100 K, and relaxed it. r²SCAN at 500 eV (PAW, Γ point, dipole correction) then relaxed it for up to 12 steps, towards 0.12 eV/Å. Atoms tagged 0 stayed where the potentials put them, and those tagged 2 moved as one body. The undoped stacks' and crystalline oxides' values were calculated beforehand in the DFT code, with the same PAW files. A threshold shift is the vacuum step of a blank, which is the same stack with a layer of HfO₂, less this stack's. The blank's layer has as many cations as this one. What HSE06 adds to the blank is taken from a blank with eight. No cell was tested for whether bonds still join the silica to the hafnia.", "check_against_measurements": "At this dose the method failed its check. With La, Al and Y, mean shifts from the blank were 0.37 V off, where predicting no shift gives 0.29, though the three came out in the measured order. From the stack with no layer, which wasn't the check's zero, they were 0.20 V off. The measured values were interpolated or scaled from other doses, and the other elements and quantities are unchecked at this one. No measured shift was compared for Ag.", "limits": "There is no silicon channel, gate metal or fixed charge, and the layer was put at the interface by hand. The potentials have no explicit long-range electrostatics. PET-MAD's energies favour large dipoles more than r²SCAN's do, so it probably exaggerates differences between layers. The slab's free faces can set its gap. The melt's height is fixed by an assumed volume for each oxide, which the added thickness mostly repeats.", "note": "This is one small glass. Its step scatters from glass to glass by 0.6 to 1.2 V, depending on the layer, so only the mean of many is a prediction. A state's shares are as the DFT code divides it among the atoms, and another division would give other shares.", "zero_of_the_shifts": "The blank only adds HfO₂ to HfO₂, which should shift nothing, yet its vacuum step lies 0.41 ± 0.05 V from that of the stack with no layer, for an unknown cause. So the zero of these shifts is unsure by about that much, and those from the blank were mostly more negative than the measured ones.", "threshold_shift_of_all_cells_V": {"mean": -1.134, "standard_error": 0.082, "cells": 111, "mean_from_the_stack_with_no_layer": -0.73}, "r2SCAN": {"vacuum_step_hafnia_less_silica_eV": -0.721, "slab_gap_eV": 1.984, "highest_filled_state_shares": {"O": 0.33, "Si": 0.0, "Hf": 0.04, "Ag": 0.63}, "lowest_empty_state_shares": {"O": 0.38, "Si": 0.03, "Hf": 0.02, "Ag": 0.56}, "threshold_shift_V": -0.636, "largest_force_left_eV_per_angstrom": 0.078, "dopants": {"Ag": {"effective_coordination_number": 2.69, "oxygen_bond_angstrom": 2.241, "share_of_its_oxygens_on_Si": 0.46, "share_of_its_oxygens_on_Hf": 0.58}}, "Si_O_Si_bridges": 42, "oxygens_on_one_Si": 12, "O_O_bonds": 0}, "structure_from_the_learned_potentials": {"cell_angstrom": [10.5, 10.5, 29.0], "elements": "O Si O Si O O O Si Si Si Si O O O O O O O Si O O O O O O O O Si Si O O O Si Si Si Si O O O O O Si O Si Si O O Si O O O Si Si Si O O Si O O O O O O O O O O Si Si O O Si O O O O Hf O Hf O Hf O O O O O O O Hf O O O O Hf O Hf Hf Hf Hf Hf O O O O O O O O Hf Hf O O O O O O O O Hf Hf O O Hf O Hf O O Hf O Hf O Hf O O Hf O Hf O Hf Hf O Hf O O Ag O Ag Ag Ag Ag Ag Ag O O Ag Ag O O Ag O Ag Ag", "tags": "111000110111011110001100110111010010110011110001111000000001000001000001122112111111121221121221221122221211112111222112122222222112112122121122111111111111111111", "positions_angstrom": [[8.137, 5.13, 15.409], [5.239, 0.506, 13.728], [6.366, 2.476, 9.689], [8.991, 2.382, 6.144], [5.299, 9.043, 7.044], [9.316, 6.219, 5.058], [4.501, 1.721, 12.879], [9.486, 2.046, 11.115], [4.609, 7.704, 7.626], [0.443, 4.774, 10.188], [7.593, 0.961, 15.595], [1.736, 10.297, 9.99], [9.418, 9.768, 7.406], [10.463, 3.33, 10.75], [6.952, 5.63, 9.511], [5.422, 6.2, 11.509], [4.302, 5.13, 9.395], [3.86, 3.095, 7.932], [1.38, 1.75, 6.503], [6.755, 5.609, 5.051], [6.663, 1.065, 14.266], [4.929, 7.595, 9.228], [10.026, 8.776, 5.057], [5.055, 3.831, 5.792], [9.054, 0.268, 15.329], [8.73, 1.411, 9.806], [8.08, 2.36, 7.498], [5.447, 6.176, 9.889], [10.457, 7.607, 11.172], [0.722, 6.123, 11.134], [10.437, 7.407, 7.256], [8.601, 2.54, 12.362], [5.292, 5.45, 5.724], [2.692, 6.386, 6.075], [2.653, 0.885, 9.214], [8.342, 5.941, 8.684], [0.866, 8.744, 11.954], [9.652, 5.342, 9.373], [0.071, 2.704, 6.417], [8.96, 0.892, 5.44], [1.826, 4.41, 9.429], [3.084, 1.862, 12.06], [9.025, 7.391, 11.896], [1.147, 10.286, 11.505], [9.948, 10.167, 5.908], [8.339, 5.241, 7.243], [8.464, 3.611, 5.225], [7.431, 1.673, 8.816], [10.358, 0.751, 11.633], [2.247, 0.512, 12.481], [5.54, 9.806, 12.671], [4.161, 2.634, 6.41], [5.199, 0.071, 7.558], [8.218, 5.172, 5.624], [0.951, 0.298, 5.905], [2.693, 2.35, 5.738], [10.4, 7.28, 5.625], [2.547, 5.174, 7.168], [3.906, 0.121, 8.537], [10.311, 8.352, 9.707], [8.208, 7.57, 8.525], [5.4, 6.366, 7.091], [3.919, 6.022, 5.041], [6.625, 0.3, 8.266], [1.715, 1.569, 8.067], [3.228, 1.838, 10.421], [4.995, 1.237, 6.432], [9.597, 8.398, 8.256], [3.162, 4.442, 8.496], [3.12, 7.67, 6.969], [1.366, 6.71, 5.224], [8.022, 4.002, 16.609], [10.018, 8.319, 17.736], [1.752, 9.707, 23.955], [1.753, 6.21, 23.959], [7.91, 2.504, 16.03], [2.74, 4.678, 20.055], [1.75, 2.707, 23.955], [0.976, 3.585, 17.062], [6.723, 4.436, 17.467], [6.755, 7.838, 19.552], [2.896, 6.623, 19.93], [1.135, 4.469, 18.849], [2.448, 3.29, 12.432], [2.516, 2.572, 20.413], [4.157, 4.46, 21.945], [8.177, 9.166, 19.815], [9.407, 4.465, 21.944], [2.903, 7.958, 23.53], [5.363, 9.27, 20.197], [2.799, 10.495, 19.746], [9.41, 7.957, 21.946], [7.948, 3.535, 19.698], [2.9, 0.958, 23.528], [6.678, 0.96, 22.142], [9.636, 4.549, 19.74], [0.317, 9.708, 22.426], [5.568, 6.209, 22.43], [9.794, 8.012, 19.763], [3.474, 8.552, 19.89], [9.404, 0.964, 21.943], [1.432, 4.46, 22.141], [9.443, 9.712, 23.894], [9.441, 2.712, 23.895], [5.617, 2.512, 20.277], [9.445, 6.209, 23.901], [0.398, 9.676, 20.3], [4.278, 0.177, 15.018], [10.194, 10.055, 16.816], [6.169, 4.322, 19.398], [6.682, 4.461, 22.139], [4.152, 3.944, 18.856], [6.493, 8.02, 17.648], [4.84, 7.976, 15.338], [4.153, 0.959, 21.945], [7.004, 6.209, 23.958], [4.194, 9.71, 23.903], [0.182, 6.244, 20.392], [3.982, 1.703, 19.402], [8.149, 0.96, 23.527], [1.329, 2.212, 15.521], [4.194, 6.207, 23.898], [8.153, 7.958, 23.529], [1.437, 7.959, 22.139], [2.9, 4.457, 23.529], [7.001, 2.711, 23.956], [6.684, 7.958, 22.141], [5.564, 2.71, 22.429], [7.003, 9.708, 23.956], [2.748, 0.941, 16.245], [8.364, 6.429, 19.39], [5.565, 9.708, 22.43], [10.464, 2.72, 20.352], [5.752, 6.131, 20.256], [0.314, 2.71, 22.426], [6.867, 0.062, 16.697], [8.151, 4.46, 23.529], [1.428, 0.959, 22.138], [1.03, 1.102, 19.731], [0.316, 6.21, 22.429], [4.324, 0.717, 17.578], [5.212, 9.341, 16.819], [4.159, 7.965, 21.948], [4.191, 2.709, 23.898], [8.08, 1.094, 19.912], [3.827, 8.479, 17.989], [8.534, 5.973, 13.445], [6.337, 6.432, 15.507], [3.277, 6.609, 15.996], [8.862, 6.837, 16.703], [10.171, 2.328, 13.984], [3.934, 4.791, 12.087], [10.219, 0.91, 18.176], [9.473, 4.087, 17.444], [7.365, 8.708, 12.285], [4.916, 7.406, 13.244], [1.822, 5.056, 16.152], [1.578, 9.931, 16.32], [5.995, 0.694, 10.968], [2.145, 2.019, 17.956], [6.992, 3.851, 11.454], [2.139, 4.34, 14.216]]}, "structure_after_r2SCAN": {"cell_angstrom": [10.5, 10.5, 29.0], "elements": "O Si O Si O O O Si Si Si Si O O O O O O O Si O O O O O O O O Si Si O O O Si Si Si Si O O O O O Si O Si Si O O Si O O O Si Si Si O O Si O O O O O O O O O O Si Si O O Si O O O O Hf O Hf O Hf O O O O O O O Hf O O O O Hf O Hf Hf Hf Hf Hf O O O O O O O O Hf Hf O O O O O O O O Hf Hf O O Hf O Hf O O Hf O Hf O Hf O O Hf O Hf O Hf Hf O Hf O O Ag O Ag Ag Ag Ag Ag Ag O O Ag Ag O O Ag O Ag Ag", "tags": "111000110111011110001100110111010010110011110001111000000001000001000001122112111111121221121221221122221211112111222112122222222112112122121122111111111111111111", "positions_angstrom": [[8.1, 4.894, 15.134], [5.093, 0.405, 13.557], [6.341, 2.496, 9.661], [8.991, 2.382, 6.144], [5.299, 9.043, 7.044], [9.316, 6.219, 5.058], [4.431, 1.72, 12.8], [9.46, 2.045, 11.086], [4.609, 7.704, 7.626], [0.436, 4.775, 10.194], [7.463, 0.777, 15.39], [1.732, 10.266, 9.982], [9.418, 9.768, 7.406], [10.444, 3.326, 10.736], [6.95, 5.607, 9.472], [5.498, 6.138, 11.48], [4.3, 5.128, 9.392], [3.86, 3.095, 7.932], [1.38, 1.75, 6.503], [6.755, 5.609, 5.051], [6.54, 0.914, 14.071], [4.934, 7.583, 9.226], [10.026, 8.776, 5.057], [5.055, 3.831, 5.792], [8.91, 0.095, 15.056], [8.71, 1.423, 9.779], [8.08, 2.36, 7.498], [5.462, 6.158, 9.865], [10.419, 7.61, 11.172], [0.687, 6.124, 11.149], [10.437, 7.407, 7.256], [8.552, 2.528, 12.32], [5.292, 5.45, 5.724], [2.692, 6.386, 6.075], [2.635, 0.862, 9.207], [8.342, 5.941, 8.684], [0.817, 8.748, 11.963], [9.654, 5.347, 9.367], [0.071, 2.704, 6.417], [8.96, 0.892, 5.44], [1.823, 4.425, 9.43], [3.012, 1.894, 12.012], [8.961, 7.412, 11.84], [1.105, 10.278, 11.485], [9.948, 10.167, 5.908], [8.339, 5.241, 7.243], [8.464, 3.611, 5.225], [7.415, 1.685, 8.807], [10.307, 0.729, 11.571], [2.172, 0.555, 12.454], [5.356, 9.735, 12.464], [4.161, 2.634, 6.41], [5.199, 0.071, 7.558], [8.218, 5.172, 5.624], [0.951, 0.298, 5.905], [2.693, 2.35, 5.738], [10.4, 7.28, 5.625], [2.547, 5.174, 7.168], [3.906, 0.121, 8.537], [10.316, 8.349, 9.698], [8.208, 7.57, 8.525], [5.4, 6.366, 7.091], [3.919, 6.022, 5.041], [6.625, 0.3, 8.266], [1.715, 1.569, 8.067], [3.181, 1.849, 10.383], [4.995, 1.237, 6.432], [9.597, 8.398, 8.256], [3.162, 4.442, 8.496], [3.12, 7.67, 6.969], [1.366, 6.71, 5.224], [7.898, 3.826, 16.344], [9.81, 8.074, 17.448], [1.514, 9.5, 23.689], [1.515, 6.003, 23.693], [7.768, 2.305, 15.859], [2.571, 4.477, 19.823], [1.512, 2.5, 23.689], [0.806, 3.46, 16.853], [6.554, 4.292, 17.154], [6.551, 7.638, 19.356], [2.656, 6.423, 19.672], [0.949, 4.263, 18.65], [2.41, 3.339, 12.348], [2.303, 2.378, 20.177], [3.919, 4.253, 21.68], [7.972, 8.966, 19.569], [9.169, 4.258, 21.678], [2.665, 7.751, 23.265], [5.116, 9.069, 19.934], [2.568, 10.294, 19.499], [9.172, 7.75, 21.68], [7.722, 3.34, 19.386], [2.662, 0.751, 23.262], [6.44, 0.753, 21.876], [9.428, 4.338, 19.492], [0.079, 9.501, 22.16], [5.33, 6.002, 22.164], [9.57, 7.798, 19.489], [3.224, 8.353, 19.624], [9.166, 0.757, 21.677], [1.194, 4.253, 21.875], [9.205, 9.505, 23.628], [9.203, 2.505, 23.629], [5.402, 2.34, 20.032], [9.207, 6.002, 23.635], [0.196, 9.438, 20.028], [4.137, 0.051, 14.833], [9.999, 9.821, 16.542], [5.958, 4.134, 19.128], [6.444, 4.254, 21.874], [3.955, 3.754, 18.575], [6.255, 7.848, 17.469], [4.667, 7.875, 15.165], [3.915, 0.752, 21.679], [6.766, 6.002, 23.692], [3.956, 9.503, 23.637], [-0.052, 6.045, 20.125], [3.767, 1.491, 19.197], [7.911, 0.753, 23.261], [1.321, 2.178, 15.269], [3.956, 6.0, 23.633], [7.915, 7.752, 23.264], [1.199, 7.752, 21.873], [2.662, 4.25, 23.263], [6.763, 2.504, 23.69], [6.446, 7.751, 21.875], [5.326, 2.504, 22.163], [6.765, 9.501, 23.69], [2.571, 0.792, 16.024], [8.126, 6.23, 19.144], [5.327, 9.501, 22.164], [10.231, 2.501, 20.082], [5.512, 5.911, 20.002], [0.076, 2.503, 22.16], [6.743, -0.136, 16.486], [7.913, 4.253, 23.263], [1.19, 0.752, 21.873], [0.806, 0.89, 19.472], [0.078, 6.003, 22.164], [4.144, 0.551, 17.373], [5.035, 9.203, 16.633], [3.921, 7.758, 21.682], [3.953, 2.502, 23.632], [7.864, 0.902, 19.586], [3.558, 8.325, 17.717], [8.396, 5.966, 13.317], [5.786, 6.028, 15.882], [2.979, 6.593, 15.898], [8.876, 6.593, 16.271], [10.071, 2.321, 13.934], [3.969, 4.771, 12.112], [10.01, 0.655, 17.907], [9.302, 3.891, 17.242], [7.257, 8.721, 12.138], [5.064, 7.19, 13.26], [1.49, 5.05, 16.013], [1.362, 9.807, 16.001], [5.9, 0.67, 10.857], [1.917, 1.812, 17.737], [6.898, 3.824, 11.521], [1.941, 4.442, 14.064]]}, "run_times": ["melt and quench of 2 cells with the learned potential PET-MAD, 64 runs (162 atoms): 2,714 to 6,648 s each on 4 vCPUs (AMD EPYC, Intel Xeon).", "r²SCAN relaxation, 126 runs (162 atoms): 126 to 1,139 s each on 16 vCPUs (AMD EPYC, Intel Xeon).", "HSE06 single point, 3 runs (162 atoms): 479 to 527 s each on 16 vCPUs (AMD EPYC)."]}